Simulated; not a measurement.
{"formula": "Cs3CaSn2Br9", "space_group": "P-3m1", "property": "refractive index and optical absorption", "method": {"name": "r²SCAN+rVV10 by independent particles, moved to HSE06's gap, without excitons, local fields, phonons or spin–orbit coupling", "program": "dft", "known_error": "In our tests on 54 crystals with direct gaps over 1.2 eV, it missed the refractive index measured below the gap by 3% on average, while Abbe numbers were about a quarter too high, and absorption near the edge was often only half the measured."}, "notes": ["The onsets share the error of HSE06's gap. In our tests on 31 oxides and halides of Zn, Cd, Ga, In, Ge, Sn or Sb, HSE06's gap was nearly always narrower than the measured one, by 0.55 eV on average.", "The remaining notes are on the crystal's structure and ground state.", "The gap of a halide in r²SCAN+rVV10 is typically 25 to 35% too narrow, by our tests.", "With spin–orbit coupling a gap in r²SCAN+rVV10 is usually too narrow, so it needn't be nearer the real one than the gap without."], "caution": "Some of these results are doubtful; see the notes after them.", "structure": {"cell": {"a": 8.133, "c": 9.961}, "sites": [["Cs", "1a", 0, 0, 0], ["Cs", "2d", "1/3", "2/3", 0.3362], ["Ca", "1b", 0, 0, 0.5], ["Sn", "2d", "1/3", "2/3", 0.8321], ["Br", "3e", 0.5, 0, 0], ["Br", "6i", 0.1641, 0.8359, 0.6639]], "relaxed_in": "r²SCAN+rVV10", "starting_structure": "a calculated one from the Alexandria database"}, "values": {"refractive_index_at_long_wavelengths": 2.02, "electronic_permittivity": 4.08, "refractive_index_at_589_nm": 2.17, "refractive_index_at_589_nm_by_polarisation": {"across c": 2.18, "along c": 2.17}, "birefringence_at_long_wavelengths": 0.004, "birefringence_at_589_nm": 0.005, "abbe_number": null, "onset_of_direct_absorption_at_1_per_μm_eV": 2.73, "onset_above_band_gap_eV": 0.09, "onset_of_direct_absorption_at_10_per_μm_eV": 3.06, "direct_absorption_at_589_nm_per_μm": 0, "efficiency_of_an_ideal_solar_cell_0.5_μm_thick_by_direct_absorption_percent": 8.3}, "ground_state": {"method": "r²SCAN+rVV10", "program": "dft", "energy_above_hull_meV_per_atom": 18, "magnetic_order": "none"}, "notes_on_the_results": {"notes": ["Every transition is moved up by 0.36 eV, which makes the least direct gap 2.63 eV, as in HSE06. That is also its band gap.", "The transition across r²SCAN+rVV10's least direct gap, at Γ, is allowed: its Kane energy 2|p|²/m is 2.02 eV, as a mean over polarisations (0.00 across c and 6.1 along c).", "Some polarisation reaches 1 per μm at 2.65 eV, and at 2.92 eV all of them do, a spread of 0.27 eV. By axis, it is first reached at 2.92 eV across c and 2.65 eV along c.", "Up to 10 eV, the mean ε₂, smoothed by 0.1 eV, has 6 peaks, of which the lowest in energy and the most prominent are 4.4 at 3.7 eV, 2.9 at 4.7 eV, 4.0 at 6.0 eV and 3.9 at 8.1 eV.", "The mean index rises by 0.1817 from 656 to 486 nm, for an Abbe number of 6.5, which doesn't count, since the crystal absorbs at or near those wavelengths.", "Sunlight (AM1.5G) offers 4.7 mA/cm² above the band gap of 2.63 eV, of which a film 500 nm thick on a mirror, with no reflection at its front, absorbs 3.9. With only the radiative loss of a perfect absorber with that gap, a film's efficiency would be 8.3%.", "Spin–orbit coupling, which is left out, narrows the least direct gap by 0.15 eV, and may move the onsets by as much."]}, "run_times": {"this_property": ["HSE06 single point with band energies (15 atoms, 18 k-points, bands at 1 k-point): 27 s on 16 vCPUs (Intel Xeon).", "r²SCAN+rVV10 single point with independent-particle optics (15 atoms, 36 k-points, 165 bands, k·p interpolation between the k-points): 68 s on 4 vCPUs (Intel Xeon).", "r²SCAN+rVV10 single point with independent-particle optics (15 atoms, 36 k-points, 1 k-point for the optics, 37 empty bands): 69 s on 4 vCPUs (Intel Xeon).", "Together these used 16 vCPU-minutes."]}}